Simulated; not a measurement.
{"formula": "CaFeSnF6", "space_group": "P4_2nm", "property": "Mössbauer parameters", "of": {"nucleus": "119Sn"}, "method": {"name": "r²SCAN", "program": "dft", "known_error": "In our tests its isomer shifts missed 27 measured ones by 0.12 mm/s on average, and its splittings were typically a quarter off, and too large for tin(II)."}, "notes": ["The parameters are for atoms at rest. Velocities are for the γ ray of 23.87 keV. They are calculated without the U, on the structure and in the magnetic order that r²SCAN+U gave. The splitting has the sign of eQVzz, for the excited level's tabulated quadrupole moment Q of −132 mb (Stone, IAEA, INDC(NDS)-0833, 2021).", "The hyperfine field rests on the calculated magnetic order, leaves out its orbital and dipolar parts, and isn't given as a value. At Sb in Pd₂MnSb it was 15% too large (Phys. Rev. C 13, OSTI 7362589).", "The isomer shift is against CaSnO₃ or SnO₂, from the density at the nucleus by a straight line that is fitted to the measured shifts of 27 sites. How well it ranks similar crystals hasn't been tested.", "Spin–orbit coupling is left out, which can move the gradients at and beside Sn. In our tests it moved some heavy elements' by next to nothing, and Bi's in Bi₂Se₃ by over half.", "The gradients are those of the magnetic state, whose order, uneven filling of the orbitals or slight distortion can give a site a gradient or an asymmetry that the structure's symmetry forbids.", "The remaining notes are on the crystal's structure and ground state.", "In our tests on five chlorides and bromides, the gap in r²SCAN with a U was up to 1.5 eV too narrow. We have tested no fluoride, whose gap may be several eV too narrow.", "r²SCAN+U can choose the wrong magnetic order, or give one to a crystal that really has none."], "caution": "The crystal's structure or ground state is in some doubt; see the notes after the results.", "values": {"sites": {"Sn": {"isomer_shift_mm_per_s": 4.25, "quadrupole_splitting_mm_per_s": 0.78, "Vzz_1e21_V_per_m2": -8.89, "asymmetry": 0.59, "Vzz_axis": "along c", "contact_hyperfine_field_T": null}}}, "structure": {"cell": {"a": 5.165, "c": 10.591}, "sites": [["Ca", "2a", 0, 0, 0], ["Fe", "2a", 0, 0, 0.3359], ["Sn", "2a", 0, 0, 0.664], ["F", "4c", 0.179, 0.179, 0.1745], ["F", "4c", 0.1874, 0.1874, 0.5014], ["F", "4c", 0.2331, 0.2331, 0.8604]], "relaxed_in": "r²SCAN+U (U = 2.5 eV on Fe)", "starting_structure": "a calculated one from the Alexandria database"}, "ground_state": {"method": "r²SCAN+U", "program": "dft", "energy_above_hull_meV_per_atom": 102, "magnetic_order": "ferromagnetic", "kind_of_order_is_decided_in_this_method": false}, "notes_on_the_results": {"notes": ["At Sn the calculation gives a contact hyperfine field of +2.8 T, counted as positive along the crystal's net spin moment.", "By Löwdin's projections, Sn's valence shell holds 1.86 s and 0.95 p electrons, of which the p orbital along the axis of Vzz holds 0.37 electrons, and the two across it 0.29 each on average. These counts move charge from anions to cations, so they compare only between sites with like neighbours, and to about 0.03 electron. In our tests an imbalance of under 0.2 electron followed the gradient poorly. In a few test crystals an s electron was worth about +3.6 mm/s of shift, and a p electron −0.4.", "The remaining notes are on the crystal's structure and ground state.", "The magnetic order is undecided, since the lowest states are too close to rank with confidence.", "The electrons with a U may settle in several states, and this is the lowest that a search found in this cell."]}, "run_times": {"this_property": ["r²SCAN single point, 3 runs (18 atoms, spin-polarised): from 50 s (75 k-points) to 98 s (128 k-points) on 4 vCPUs (AMD EPYC), summing to 3.8 min.", "r²SCAN single point with electric field gradients (18 atoms, 128 k-points, spin-polarised): 69 s on 4 vCPUs (AMD EPYC).", "Together these used 20 vCPU-minutes."]}}